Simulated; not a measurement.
{"film": "amorphous In–Ga–Zn oxide (In:Ga:Zn = 1:4:1)", "defect": "one N in place of an O", "method": "Plane-wave PAW DFT in our DFT code, at the one k-point (¼, ¼, ¼) and at the film's own fixed lattice. r²SCAN found the structures, with the middle of a smooth cutoff at 330 eV in the searches and then at 540 eV. HSE06, DD-PBE0 and HISS are single points at those structures, at 510 eV. DD-PBE0 has 1/ε∞ = 0.294 of exact exchange, by the film's calculated ε∞, and HISS is a double range-separated hybrid. An even number of electrons was relaxed without spin, and then tested for a lower magnetic state in r²SCAN, but not in the hybrids. \"HSE06, relaxed\" is no single point, but has each structure converged again in HSE06. At each charge DFT relaxed starting structures about the site. Where a first round of those gave a form of the wanted sort, with an even number of electrons, a learned potential proposed more. The lowest form of that sort was taken, which needn't be the lowest in the cell. Where hops were searched, it then settled, step by step, into any lower minimum that it reaches with its charge kept, either over less than 0.2 eV or, if that minimum is no hop away, by a way no higher than its lowest hop. The film wasn't annealed about it. At −1 it's the ion N³⁻ at the chosen O's site, or within 2.5 Å of it. At 0 that N has one hole, and at +1 it's bonded to a neighbouring O, wherever the two then lie. A lone N with two holes, or one that is bonded to several O, wasn't searched. A single hole counts as trapped if two atoms have at least 0.45 of its spin in r²SCAN, by Hirshfeld's moments. r²SCAN tends to spread a hole, and to distort the film too little about it. It may find none where a hybrid would, and the hybrids' single points may bind one too weakly. That, or a missed form, would make the correlation energy U too low. A formation energy has the Fermi level at the same method's conduction edge, counts N from ½N₂ and O from ½O₂ at rest, and has Kumagai and Oba's correction for a charge's images. A level (q/q′) is the Fermi level at which those charges' lowest forms tie. Unless they say otherwise, levels are counted from the same method's conduction edge in the perfect cell, with its atoms at rest, so a positive one is in the band. The valence edge is that cell's highest filled level, and a level under it means that the holes would rather be in the band. Two charges' forms may lie at different places, and what is calculated from both then includes the energy of that move. A site that has no such form, as one that traps nothing, has no value. Two sites that lead to one form count once. Each quantity is over the sites that have it in all the methods shown, if there are at least four, and a method that lacks over a fifth of its sites isn't shown. Any groups are by the metals about the defect's anion, or for a level or a filling about the O that was taken out.", "film's_making": "The film is modelled by 8 cubic, periodic and stoichiometric cells of 174 atoms, with no surface and no hydrogen of their own. A learned potential cooled each from a melt, at 10 K/ps from 1,900 to 700 K, at no pressure. r²SCAN relaxed the cells to zero pressure, though a cube keeps a shear stress of about 1 GPa, and aged them: it put a vacancy (neutral, and +2) or a proton at each O, or a hydride beside each metal atom, relaxed, undid that and relaxed again, and kept any form that was over 0.04 eV lower with no O–O or metal–metal bond. A wider search can still find lower ones. A sputtered or ALD film isn't made so, and its structure may differ.", "known_errors": {"levels": "At 30 sites of ten such defects in three compositions, r²SCAN's search was repeated with up to twice the starts and other random shakes. Of their 55 forms, 51 kept their energy within 0.05 eV. The other four differed by 0.3 to 0.5 eV (20 to 35% of r²SCAN's mean gap), two each way, so a search can miss a lower form. In cells four times as large, relaxed again in r²SCAN at the lower cutoff and with no new search, 55 formation energies moved by 0.13 eV, and 39 levels by 0.12 (root mean squares; both about 9% of that gap). Those of charged added O, of two holes and of two trapped electrons moved by up to 0.5. At the same structures, 16 r²SCAN levels differed in VASP by 0.04 eV, and 47 formation energies by 0.08 (root mean squares; 3 and 6% of that gap). From each method's conduction edge, 27 two-electron levels of added O, and of N, F or Cl in an O's place, lay on average 0.60 eV higher in r²SCAN than in the RPA with G₀W₀'s edge, and 0.42 higher in HSE06 (20 and 14% of G₀W₀'s gap). DD-PBE0's and HISS's differed from the RPA's by 2 and 4% of it (root mean squares)."}, "lab_check": {"levels": "No energy or level of this defect in an amorphous film was compared with a measurement, so those and their trends with composition are unchecked. In crystals, the enthalpies of making Zn₃N₂, GaN and InN from their metals' oxides and N₂, with O₂ given off, were compared with measured ones, at 298 K and with r²SCAN's harmonic modes. HSE06's were 8% too low (0.39 eV for each N; a root mean square), which misses our bar of 0.2 eV, DD-PBE0's 8%, r²SCAN's 6% and HISS's 3%. HSE06's changes between metals were off by 22% of the measured changes, within our bar of 50%. In crystalline ZnO, the (0/−1) level's depth under the conduction edge was compared with a measured optical threshold. HSE06's was 45% too shallow (0.95 eV), which misses our bar of 0.3 eV, r²SCAN's 72%, DD-PBE0's 30% and HISS's 27%, though a threshold can overstate a level's depth. There HSE06 puts most of the neutral form's hole on N, as is observed. The level's change between oxides is unchecked. HSE06's gap of amorphous InGaZnO₄ is 21% under measured ones, and DD-PBE0's and HISS's are 8 to 9% over."}, "density_g/cm³": 5.53, "sites": "16 in 8 cells, each an O that was chosen at random, apart from its cell's others", "of_which_are_in_a_lower_form_of_their_cell,_to_which_the_defect_led,_and_needn't_be_typical": 1, "mean_gap_eV": {"r²SCAN": 1.8, "HSE06": 2.97, "DD-PBE0": 4.11, "HISS": 3.92, "HSE06, relaxed": 3.01}, "sites_with_a_form_from_r²SCAN's_search,_by_charge": {"+1": 16, "0": 16, "−1": 16}, "sites_with_both_even_charges,_by_the_stablest_at_the_conduction_edge": {"r²SCAN": {"−1": 16}, "HSE06": {"−1": 16}, "DD-PBE0": {"−1": 16}, "HISS": {"−1": 16}, "HSE06, relaxed": {"−1": 16}}, "the level (+1/−1) from the conduction edge, in eV": {"sites": 16, "mean": {"r²SCAN": -0.89, "HSE06": -1.08, "DD-PBE0": -1.56, "HISS": -1.49, "HSE06, relaxed": -1.11}, "standard_deviation": {"r²SCAN": 0.23, "HSE06": 0.25, "DD-PBE0": 0.25, "HISS": 0.29, "HSE06, relaxed": 0.25}, "least": {"r²SCAN": -1.26, "HSE06": -1.48, "DD-PBE0": -1.97, "HISS": -1.91, "HSE06, relaxed": -1.5}, "most": {"r²SCAN": -0.46, "HSE06": -0.62, "DD-PBE0": -1.09, "HISS": -0.93, "HSE06, relaxed": -0.65}, "HSE06's_mean_by_the_metals": {"Ga3": "-1.11 at 6 sites", "InGa2": "-1.08 at 3 sites"}}, "the level (+1/0) from the conduction edge, in eV": {"sites": 16, "mean": {"r²SCAN": -1.04, "HSE06": -1.08, "DD-PBE0": -1.58, "HISS": -1.57, "HSE06, relaxed": -1.1}, "standard_deviation": {"r²SCAN": 0.36, "HSE06": 0.39, "DD-PBE0": 0.39, "HISS": 0.42, "HSE06, relaxed": 0.38}, "least": {"r²SCAN": -1.52, "HSE06": -1.62, "DD-PBE0": -2.18, "HISS": -2.28, "HSE06, relaxed": -1.65}, "most": {"r²SCAN": -0.36, "HSE06": -0.32, "DD-PBE0": -0.79, "HISS": -0.66, "HSE06, relaxed": -0.38}, "HSE06's_mean_by_the_metals": {"Ga3": "-0.92 at 6 sites", "InGa2": "-1.37 at 3 sites"}}, "the level (0/−1) from the conduction edge, in eV": {"sites": 16, "mean": {"r²SCAN": -0.74, "HSE06": -1.09, "DD-PBE0": -1.54, "HISS": -1.41, "HSE06, relaxed": -1.12}, "standard_deviation": {"r²SCAN": 0.37, "HSE06": 0.42, "DD-PBE0": 0.43, "HISS": 0.48, "HSE06, relaxed": 0.41}, "least": {"r²SCAN": -1.28, "HSE06": -1.72, "DD-PBE0": -2.21, "HISS": -2.25, "HSE06, relaxed": -1.76}, "most": {"r²SCAN": -0.13, "HSE06": -0.35, "DD-PBE0": -0.76, "HISS": -0.53, "HSE06, relaxed": -0.38}, "HSE06's_mean_by_the_metals": {"Ga3": "-1.30 at 6 sites", "InGa2": "-0.79 at 3 sites"}}, "the level (+1/−1) over the valence edge, in eV": {"sites": 16, "mean": {"r²SCAN": 0.92, "HSE06": 1.88, "DD-PBE0": 2.55, "HISS": 2.43, "HSE06, relaxed": 1.9}, "standard_deviation": {"r²SCAN": 0.17, "HSE06": 0.18, "DD-PBE0": 0.18, "HISS": 0.2, "HSE06, relaxed": 0.19}, "least": {"r²SCAN": 0.63, "HSE06": 1.54, "DD-PBE0": 2.19, "HISS": 2.08, "HSE06, relaxed": 1.57}, "most": {"r²SCAN": 1.22, "HSE06": 2.2, "DD-PBE0": 2.87, "HISS": 2.82, "HSE06, relaxed": 2.25}, "HSE06's_mean_by_the_metals": {"Ga3": "1.84 at 6 sites", "InGa2": "1.86 at 3 sites"}}, "the level (+1/0) over the valence edge, in eV": {"sites": 16, "mean": {"r²SCAN": 0.77, "HSE06": 1.89, "DD-PBE0": 2.53, "HISS": 2.35, "HSE06, relaxed": 1.91}, "standard_deviation": {"r²SCAN": 0.33, "HSE06": 0.35, "DD-PBE0": 0.35, "HISS": 0.35, "HSE06, relaxed": 0.35}, "least": {"r²SCAN": 0.09, "HSE06": 1.29, "DD-PBE0": 1.96, "HISS": 1.84, "HSE06, relaxed": 1.3}, "most": {"r²SCAN": 1.21, "HSE06": 2.39, "DD-PBE0": 3.04, "HISS": 2.97, "HSE06, relaxed": 2.42}, "HSE06's_mean_by_the_metals": {"Ga3": "2.03 at 6 sites", "InGa2": "1.57 at 3 sites"}}, "the level (0/−1) over the valence edge, in eV": {"sites": 16, "mean": {"r²SCAN": 1.07, "HSE06": 1.88, "DD-PBE0": 2.57, "HISS": 2.51, "HSE06, relaxed": 1.9}, "standard_deviation": {"r²SCAN": 0.33, "HSE06": 0.38, "DD-PBE0": 0.4, "HISS": 0.44, "HSE06, relaxed": 0.38}, "least": {"r²SCAN": 0.66, "HSE06": 1.38, "DD-PBE0": 2.05, "HISS": 1.93, "HSE06, relaxed": 1.42}, "most": {"r²SCAN": 1.6, "HSE06": 2.52, "DD-PBE0": 3.26, "HISS": 3.28, "HSE06, relaxed": 2.52}, "HSE06's_mean_by_the_metals": {"Ga3": "1.65 at 6 sites", "InGa2": "2.15 at 3 sites"}}, "the correlation energy U, which is the second electron's level less the first's, in eV": {"sites": 16, "mean": {"r²SCAN": 0.3, "HSE06": -0.01, "DD-PBE0": 0.04, "HISS": 0.16, "HSE06, relaxed": -0.01}, "standard_deviation": {"r²SCAN": 0.56, "HSE06": 0.63, "DD-PBE0": 0.65, "HISS": 0.69, "HSE06, relaxed": 0.62}, "least": {"r²SCAN": -0.36, "HSE06": -0.89, "DD-PBE0": -0.9, "HISS": -0.92, "HSE06, relaxed": -0.84}, "most": {"r²SCAN": 1.33, "HSE06": 1.19, "DD-PBE0": 1.28, "HISS": 1.44, "HSE06, relaxed": 1.18}, "HSE06's_mean_by_the_metals": {"Ga3": "-0.38 at 6 sites", "InGa2": "0.58 at 3 sites"}}, "the formation energy at charge +1, in eV": {"sites": 16, "mean": {"r²SCAN": 5.59, "HSE06": 5.72, "DD-PBE0": 6.23, "HISS": 6.29, "HSE06, relaxed": 5.74}, "standard_deviation": {"r²SCAN": 0.4, "HSE06": 0.42, "DD-PBE0": 0.44, "HISS": 0.5, "HSE06, relaxed": 0.42}, "least": {"r²SCAN": 4.68, "HSE06": 4.71, "DD-PBE0": 5.2, "HISS": 5.14, "HSE06, relaxed": 4.76}, "most": {"r²SCAN": 6.12, "HSE06": 6.32, "DD-PBE0": 6.87, "HISS": 7.05, "HSE06, relaxed": 6.33}}, "the formation energy at charge 0, in eV": {"sites": 16, "mean": {"r²SCAN": 4.55, "HSE06": 4.64, "DD-PBE0": 4.65, "HISS": 4.73, "HSE06, relaxed": 4.63}, "standard_deviation": {"r²SCAN": 0.18, "HSE06": 0.21, "DD-PBE0": 0.23, "HISS": 0.26, "HSE06, relaxed": 0.21}, "least": {"r²SCAN": 4.22, "HSE06": 4.29, "DD-PBE0": 4.26, "HISS": 4.29, "HSE06, relaxed": 4.29}, "most": {"r²SCAN": 4.82, "HSE06": 5.0, "DD-PBE0": 5.05, "HISS": 5.22, "HSE06, relaxed": 4.98}, "HSE06's_mean_by_the_metals": {"Ga2Zn": "4.59 at 3 sites", "Ga3": "4.67 at 5 sites", "InGa2": "4.51 at 3 sites"}}, "the formation energy at charge −1, in eV": {"sites": 16, "mean": {"r²SCAN": 3.82, "HSE06": 3.55, "DD-PBE0": 3.11, "HISS": 3.32, "HSE06, relaxed": 3.52}, "standard_deviation": {"r²SCAN": 0.29, "HSE06": 0.32, "DD-PBE0": 0.33, "HISS": 0.36, "HSE06, relaxed": 0.32}, "least": {"r²SCAN": 3.3, "HSE06": 2.95, "DD-PBE0": 2.48, "HISS": 2.53, "HSE06, relaxed": 2.91}, "most": {"r²SCAN": 4.35, "HSE06": 4.13, "DD-PBE0": 3.69, "HISS": 3.94, "HSE06, relaxed": 4.09}}, "the energy of filling the same site's vacancy from ½N₂, from charge 0 to −1, with electrons at the conduction edge, in eV": {"sites": 15, "mean": {"r²SCAN": -0.12, "HSE06": -0.21, "DD-PBE0": -0.76, "HISS": -0.89, "HSE06, relaxed": -0.24}, "standard_deviation": {"r²SCAN": 0.52, "HSE06": 0.55, "DD-PBE0": 0.57, "HISS": 0.62, "HSE06, relaxed": 0.55}, "least": {"r²SCAN": -0.91, "HSE06": -1.1, "DD-PBE0": -1.69, "HISS": -1.96, "HSE06, relaxed": -1.13}, "most": {"r²SCAN": 1.04, "HSE06": 1.03, "DD-PBE0": 0.51, "HISS": 0.51, "HSE06, relaxed": 1.01}, "HSE06's_mean_by_the_metals": {"Ga3": "-0.37 at 5 sites", "InGa2": "-0.15 at 3 sites"}}, "the energy of filling the same site's vacancy from ½N₂, from charge +2 to −1, with electrons at the conduction edge, in eV": {"sites": 15, "mean": {"r²SCAN": -0.28, "HSE06": -0.79, "DD-PBE0": -2.25, "HISS": -2.09, "HSE06, relaxed": -0.88}, "standard_deviation": {"r²SCAN": 0.68, "HSE06": 0.73, "DD-PBE0": 0.76, "HISS": 0.86, "HSE06, relaxed": 0.74}, "least": {"r²SCAN": -1.44, "HSE06": -2.06, "DD-PBE0": -3.55, "HISS": -3.62, "HSE06, relaxed": -2.19}, "most": {"r²SCAN": 1.12, "HSE06": 0.84, "DD-PBE0": -0.51, "HISS": -0.04, "HSE06, relaxed": 0.75}, "HSE06's_mean_by_the_metals": {"Ga3": "-1.22 at 5 sites", "InGa2": "-0.00 at 3 sites"}}}